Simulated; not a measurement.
{"series": "Permittivity and gap: perovskite SrTiO₃ with n times 1 Zn for Ti and 2 Ta for Ti, in the lowest arrangement found, stress-free", "what_changes": "the share", "about": "These values are gathered from the members' own records, and the series may have further members that aren't given here. A pair of members is compared in the methods that have both. The methods disagree on it if two put it in opposite orders, each by more than any stated margin, and it's otherwise too close to tell if one is within that margin. Signs are counted likewise. A percentage is null where the mean size is within the margin. Agreement between methods doesn't show that they're right.", "quantities": [{"quantity": "1000 over the mean static permittivity", "methods_and_checks": [{"for": ["n = 0"], "about": "DFT in VASP at 0 K, in small ordered cells, from structures that the learned potential PET-MAD proposed. Each functional has its own relaxations. A ferroelectric cell's permittivity is that of one frozen domain. So a dopant or strain that makes it more polar can lower it here, and yet raise it at room temperature, by bringing the Curie point nearer. No such permittivity has a check against measurements. Of the checks against measurements that bear on such cells, r²SCAN+rVV10 passed 2 and missed 2, as the members' records say. Undoped SrTiO₃ is slightly ferroelectric here in r²SCAN+rVV10 and PBEsol, but not in the LDA, so a change that undoes this can raise its permittivity. The real crystal isn't polar even when cold, because of its ions' quantum motion, which is left out here."}, {"for": ["n = 1 in 8 formula units, Sr₈Ti₅ZnTa₂O₂₄", "n = 1 in 4 formula units, Sr₄TiZnTa₂O₁₂"], "about": "DFT in VASP at 0 K, in small ordered cells, from structures that the learned potential PET-MAD proposed. Each functional has its own relaxations. A ferroelectric cell's permittivity is that of one frozen domain. So a dopant or strain that makes it more polar can lower it here, and yet raise it at room temperature, by bringing the Curie point nearer. No such permittivity has a check against measurements. Of the checks against measurements that bear on such cells, r²SCAN+rVV10 passed 2 and missed 3, as the members' records say. It missed the check of changes with doping and alloying. A doped cell is one arrangement in one shape of cell, either of which can decide the sign of a change. Undoped SrTiO₃ is slightly ferroelectric here in r²SCAN+rVV10 and PBEsol, but not in the LDA, so a change that undoes this can raise its permittivity. The real crystal isn't polar even when cold, because of its ions' quantum motion, which is left out here."}], "members": [{"member": "n = 0", "note": "By formal charges, its ions' shifts give a polarisation in µC/cm² of 8.6 in r²SCAN+rVV10, 13.5 in PBEsol and 0 in the LDA. Its own record lists a doubt.", "PBEsol": 3.1}, {"member": "n = 1 in 8 formula units, Sr₈Ti₅ZnTa₂O₂₄", "note": "As the cell repeats, its added Ta and Zn atoms form endless rows of sites under 4 Å apart. By formal charges, its ions' shifts give a polarisation in µC/cm² of 8.4 in r²SCAN+rVV10, 10 in PBEsol and 6.7 in the LDA. Its own record lists a doubt.", "LDA": 8.3}, {"member": "n = 1 in 4 formula units, Sr₄TiZnTa₂O₁₂", "note": "By formal charges, its ions' shifts give a polarisation in µC/cm² of 1.1 in r²SCAN+rVV10, 4.6 in PBEsol and 0 in the LDA. Its own record lists a doubt."}]}, {"quantity": "the permittivity between fields of ±1 MV/cm along the most polarisable axis", "methods_and_checks": [{"for": ["n = 0"], "about": "DFT in VASP at 0 K, in small ordered cells, from structures that the learned potential PET-MAD proposed. Each functional has its own relaxations. Of the checks against measurements that bear on such cells, r²SCAN+rVV10 passed none and missed 1, as the members' records say."}, {"for": ["n = 1 in 8 formula units, Sr₈Ti₅ZnTa₂O₂₄", "n = 1 in 4 formula units, Sr₄TiZnTa₂O₁₂"], "about": "DFT in VASP at 0 K, in small ordered cells, from structures that the learned potential PET-MAD proposed. Each functional has its own relaxations. Of the checks against measurements that bear on such cells, r²SCAN+rVV10 passed none and missed 1, as the members' records say. A doped cell is one arrangement in one shape of cell, either of which can decide the sign of a change."}], "members": [{"member": "n = 0", "note": "The field switches it in r²SCAN+rVV10 and PBEsol. Its own record lists a doubt.", "PBEsol": 267.0, "LDA": 195.0}, {"member": "n = 1 in 8 formula units, Sr₈Ti₅ZnTa₂O₂₄", "note": "As the cell repeats, its added Ta and Zn atoms form endless rows of sites under 4 Å apart. Its own record lists a doubt.", "LDA": 113.0}, {"member": "n = 1 in 4 formula units, Sr₄TiZnTa₂O₁₂", "note": "Its own record lists a doubt."}]}, {"quantity": "the gap, in eV", "methods_and_checks": [{"for": ["n = 0"], "about": "DFT in VASP at 0 K, in small ordered cells, from structures that the learned potential PET-MAD proposed. Each functional has its own relaxations, but for the hybrids and any G₀W₀, which are on the r²SCAN+rVV10 structures. Of the checks against measurements that bear on such cells, HSE06 passed 1 and missed none, as the members' records say."}, {"for": ["n = 1 in 8 formula units, Sr₈Ti₅ZnTa₂O₂₄", "n = 1 in 4 formula units, Sr₄TiZnTa₂O₁₂"], "about": "DFT in VASP at 0 K, in small ordered cells, from structures that the learned potential PET-MAD proposed. Each functional has its own relaxations, but for the hybrids and any G₀W₀, which are on the r²SCAN+rVV10 structures. Of the checks against measurements that bear on such cells, HSE06 passed 1 and missed none, as the members' records say. A doped cell is one arrangement in one shape of cell, either of which can decide the sign of a change."}], "members": [{"member": "n = 0", "note": "Its own record lists a doubt.", "PBEsol": 2.12, "LDA": 1.98, "HSE06": 3.49, "dielectric-dependent hybrid": 3.42}, {"member": "n = 1 in 8 formula units, Sr₈Ti₅ZnTa₂O₂₄", "note": "As the cell repeats, its added Ta and Zn atoms form endless rows of sites under 4 Å apart. Its own record lists a doubt.", "PBEsol": 1.41, "LDA": 1.22, "HSE06": 3.0, "dielectric-dependent hybrid": 3.08}, {"member": "n = 1 in 4 formula units, Sr₄TiZnTa₂O₁₂", "note": "Its own record lists a doubt.", "PBEsol": 1.37, "LDA": 1.18, "HSE06": 2.91, "dielectric-dependent hybrid": 3.12}], "agreement": {"margin": 0.02, "all methods": {"on_each_member's_sign": {"agree": 3, "disagree": 0}, "on_each_pair's_order": {"agree": 2, "disagree": 1}}}}]}